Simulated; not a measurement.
{"formula": "Na2Ca(CO3)2", "space_group": "R-3", "property": "band gap", "method": {"name": "HSE06, without phonons or spin–orbit coupling, but for the values that name the coupling", "program": "dft"}, "notes": ["Coordinates of k are in the reciprocal axes of the conventional cell."], "structure": {"cell": {"a": 5.068, "c": 17.707}, "sites": [["Na", "6c", 0, 0, 0.1904], ["Ca", "3a", 0, 0, 0], ["C", "6c", 0, 0, 0.4183], ["O", "18f", 0.0508, 0.2758, 0.5812]], "relaxed_in": "r²SCAN", "starting_structure": "a calculated one from the Open Quantum Materials Database"}, "values": {"band_gap_eV": 6.63, "gap_type": "indirect", "valence_top_at": "zone-boundary point k = (0.5, 0, 0.5)", "conduction_bottom_at": "Γ", "least_direct_gap_eV": 6.92, "least_direct_gap_at": "zone-boundary point k = (0, 0, 1.5)", "band_gap_with_spin_orbit_eV": 6.63}, "ground_state": {"method": "r²SCAN", "program": "dft", "energy_above_hull_meV_per_atom": 14, "band_gap_eV": 5.4, "magnetic_order": "none"}, "notes_on_the_results": {"notes": ["Spin–orbit coupling doesn't change the gap in r²SCAN on this structure, and so is taken not to change HSE06's.", "The remaining notes are on the crystal's structure and ground state.", "Another structure of this formula, in space group Pbca, lies 9 meV per atom below the crystal."], "on_the_method": {"known_error": "In our tests on 19 crystals other than halides to which it gave over 6 eV, HSE06 missed the measured gap, mostly an edge of absorption, by 0.65 eV on average, and was usually too narrow."}}, "run_times": {"this_property": ["HSE06 single point with band energies (11 atoms, 50 k-points, bands at 2 k-points): 9 s on 16 vCPUs (Intel Xeon).", "r²SCAN+SOC single point with band energies (11 atoms, 81 k-points, with a search for the band edges over many further k-points): 7 s on 16 vCPUs (Intel Xeon).", "Together these used 4.3 vCPU-minutes.", "Of these, the runs added for a study of the band edges with spin–orbit coupling (methods run: r²SCAN+SOC) used 1.9 vCPU-minutes.", "A calculation may also rest on runs that weren't added for it."]}}